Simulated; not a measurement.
{"material": "AuGa₂ on AlGaAs₂(110)", "family": "semiconductors under one contact", "design": {"semiconductor": "AlGaAs2", "face": "(110)", "contact": "AuGa2"}, "name": "AuGa₂ on AlGaAs₂(110)", "semiconductor": "AlGaAs2", "semiconductor_face": "(110)", "contact": "AuGa2", "contact_structure": "fluorite type", "contact_space_group": "Fm-3m", "spin": "none, so any magnetic order is left out", "terminating_element": null, "segregated_element": null, "method": "Periodic cells of alternating semiconductor and contact, each with two interfaces and its own orientation of the contact, which takes the strain. The learned potential PET-MAD chose each cell's endings and arrangement. Our DFT code then relaxed all but the semiconductor's middle in r²SCAN (PAW, 480 eV). A barrier joins r²SCAN's Fermi level to the bulk's HSE06 band edges through the electrostatic potential in that middle, with spin–orbit coupling in the valence edge. It and the interface energy are means of the cell's two interfaces. The interface energy is against the bulk semiconductor and the strained contact, whose strain energy is the learned potential's, at the chemical potentials given, which are in the middle of any range that is left free, and against the pure element for any added atoms. That with no reservoir has each cell at the potentials that favour it least, of those that the two crystals allow with the difference between the two mixed elements held as given. A relaxation has settled once its forces are under 0.12 eV/Å and the next step promises under 0.03 eV, or once they are under 0.35 eV/Å and two steps have gained under 0.03 eV.", "check_against_measurements": {"summary": "The calculated electron barriers were compared with 84 published values, for cleanly laid metals and a few silicides on 16 semiconductors, and their difference between two semiconductors under one contact was 0.42 eV off (root mean square), or 0.38 eV without two partly finished cases. Diamond, SiC, GaN and ZnO were then set aside, as their barriers had been 0.6 to 1.2 eV off in separate checks of changing the contact, and on the other eleven it was 0.30 eV off, against 0.58 eV for predicting none, with barriers that were 0.16 eV too low on average, and nearly 0.4 eV on ZnS, ZnTe and CdTe. The difference between two contacts on one III–V crystal was worse than predicting none, and so was that between two nitrides or other such compounds on Si or Ge. On Ge, counting a later comparison, six of the seven contacts that were calculated under 0.35 eV measure 0.49 to 0.60. The ordered alloys, InAs, GaSb, AlSb, AlP, BP, BAs, BeTe, CdSe, the polar faces of CdS, compound contacts on any of these but Si and Ge, hole barriers, interface energies and the effect of changing the face are unchecked.", "properties": {"electron barrier": {"bar": "missed, with an error in a change of 0.42 eV, against a bar of 0.40 and 1.50 for predicting no change, once two partly finished cases are counted", "least_change_taken_as_resolved": "0.45 eV"}}, "failed": {"a barrier's change between two contacts on one III–V crystal": "an error in a change of 0.22 eV, against a bar of 0.40 and 0.17 for predicting no change", "a barrier's change between two nitrides or other such compounds on Si or Ge": "an error in a change of 0.36 eV, against a bar of 0.40 and 0.26 for predicting no change"}}, "notes": ["with one cell, the barrier is that of the arrangement found, and another search could give a different one", "arsenic's chemical potential is against its layers as r²SCAN relaxed them, which lie much further apart than in grey arsenic", "every interface is clean and at 0 K; the search lets the outer 3 to 4 Å of each crystal mix, which for a reactive metal can take up most or all of the contact, as that may be only 11 Å thick", "the search is short and can miss the lowest arrangement, and the barriers have no image lowering or band bending", "the k-mesh is shifted to leave out the zone's centre, so states at a band's very edge aren't sampled; a negative barrier means that the Fermi level lies in the band, and its size is rough", "VASP supplied the band edges' small steps from the k-mesh to the true extrema, and the spin–orbit shift", "the two mixed elements' chemical potentials differ as the energies of formation of AlAs and GaAs do, or as nearly as the contact allows", "AlGaAs₂ is an ordered crystal, which stands for the alloy with equal parts", "a parent compound's calculated gap is 0.2 to 0.4 eV too narrow, so this crystal's is probably narrower than the real alloy's"], "electron_barrier_eV": 1.1, "hole_barrier_eV": 0.64, "hse06_band_gap_eV": 1.74, "interface_energy_J_per_m2": 0.93, "interface_energy_with_no_reservoir_J_per_m2": 0.93, "values_are": "means over the cells", "cells_without_a_result": 0, "barrier_standard_error_eV": 0.14, "barrier_standard_error_is": "from the 0.14 eV by which such a contact's cells usually scatter", "chemical_potentials_against_the_elements_eV": {"Al": -0.52, "Ga": -0.17, "As": -0.73, "Au": -0.34}, "cells": [{"contact_face": "(100)", "contact_strains_percent": [4.1, -2.1], "area_angstrom2": 113.8, "formula": "Al35As75Au25Ga90", "electron_barrier_eV": 1.1, "hole_barrier_eV": 0.64, "interface_energy_J_per_m2": 0.93, "k_mesh": [4, 2, 1], "largest_force_eV_per_angstrom": 0.085, "relaxation_settled": true, "thickest_mixed_layer_angstrom": 0.0, "contact_atoms": 75, "contact_atoms_over_3.6_angstrom_from_the_semiconductors": 54, "structure_from_the_learned_potential": {"lattice_angstrom": [[-8.029, 5.667, 0.0], [-4.015, -11.333, 0.0], [-1.706, 0.657, 43.238]], "species": ["Ga", "Ga", "Ga", "Ga", "Ga", "Ga", "Ga", "Ga", "Ga", "Ga", "Ga", "Ga", "Au", "Au", "Ga", "Au", "Au", "Au", "Ga", "Au", "Au", "Ga", "Ga", "Ga", "Ga", "As", "As", "Ga", "Ga", "Ga", "As", "As", "Ga", "Ga", "As", "Al", "Al", "As", "Al", "As", "As", "Al", "As", "As", "Al", "As", "As", "As", "As", "As", "Ga", "Ga", "Ga", "Ga", "Ga", "Al", "Al", "Al", "Al", "Al", "As", "As", "As", "As", "As", "Ga", "As", "Ga", "As", "Ga", "As", "Ga", "As", "Ga", "As", "Al", "Al", "Al", "Al", "Al", "As", "As", "As", "As", "As", "Ga", "As", "Ga", "As", "Ga", "As", "Ga", "As", "Ga", "As", "Al", "Al", "Al", "Al", "Al", "As", "As", "As", "As", "As", "Ga", "As", "Ga", "As", "Ga", "As", "Ga", "As", "Ga", "As", "Al", "Al", "Al", "Al", "Al", "As", "As", "As", "As", "As", "Ga", "As", "Ga", "As", "Ga", "As", "Ga", "As", "Ga", "As", "As", "As", "As", "As", "As", "Al", "Al", "Al", "Al", "Al", "Ga", "Ga", "Ga", "Ga", "Ga", "As", "As", "As", "As", "As", "As", "Al", "As", "As", "As", "Al", "Al", "Al", "As", "Al", "Ga", "As", "Ga", "As", "Ga", "As", "Ga", "As", "As", "Ga", "Ga", "Ga", "Ga", "Ga", "Ga", "Ga", "Ga", "Ga", "Au", "Au", "Au", "Au", "Au", "Au", "Ga", "Ga", "Ga", "Ga", "Ga", "Ga", "Ga", "Ga", "Ga", "Ga", "Ga", "Ga", "Au", "Au", "Au", "Au", "Au", "Au", "Ga", "Ga", "Ga", "Ga", "Ga", "Ga", "Ga", "Ga", "Ga", "Ga", "Ga", "Ga", "Au", "Au", "Au", "Au", "Au", "Au"], "cartesian_positions_angstrom": [[-9.451, -3.827, -19.86], [-5.501, -4.229, -18.469], [-6.043, -7.383, -18.752], [-7.899, -0.474, -18.696], [-10.255, -1.784, -18.09], [-4.268, -1.386, -18.548], [-6.526, 2.827, -18.595], [-2.331, -4.897, -18.616], [-3.632, 1.552, -18.41], [-1.272, -2.11, -18.252], [-4.697, -10.504, -17.957], [-9.18, -5.848, -18.235], [-7.97, -3.346, -17.764], [-5.798, 0.596, -17.485], [-5.895, -6.04, -16.32], [-6.134, -8.82, -16.555], [-7.382, 4.669, -16.817], [-3.187, -3.212, -16.895], [-5.842, -3.344, -16.006], [-8.271, -6.85, -16.056], [-3.633, -7.071, -15.983], [-7.242, -1.182, -16.154], [-4.495, -1.176, -15.934], [-9.433, -2.556, -15.687], [-6.081, 2.728, -15.835], [-2.102, -4.114, -14.4], [-1.931, 1.446, -14.255], [-7.964, 5.596, -14.471], [-8.224, -0.009, -14.094], [-8.031, -5.664, -13.86], [-9.986, -4.215, -14.002], [-5.984, -4.336, -13.798], [-3.911, -5.673, -13.903], [-3.952, 0.084, -13.951], [-6.094, 1.35, -13.88], [-5.983, -8.568, -12.147], [-1.981, -2.838, -12.237], [-8.033, 4.313, -12.234], [-6.025, -2.723, -11.963], [-8.072, -1.375, -12.032], [-8.02, -7.188, -11.988], [-10.007, -2.858, -11.959], [-3.989, -7.145, -11.98], [-3.974, -1.4, -12.015], [-6.095, 2.867, -11.976], [-2.005, -4.194, -10.127], [-1.99, 1.425, -10.076], [-6.022, -4.228, -10.021], [-10.026, -4.303, -10.008], [-6.03, 1.422, -10.004], [-8.044, 5.63, -10.122], [-4.0, -5.641, -10.028], [-8.0, -5.696, -10.009], [-8.055, 0.03, -10.015], [-3.998, 0.014, -10.01], [-2.007, -2.842, -8.059], [-6.002, -8.51, -8.045], [-6.028, -2.822, -8.015], [-10.041, -2.846, -8.029], [-6.03, 2.84, -8.017], [-8.037, 4.247, -8.062], [-4.005, -7.082, -8.031], [-8.043, -1.423, -8.029], [-8.016, -7.111, -8.009], [-4.012, -1.425, -8.019], [-8.029, -5.667, -6.022], [-6.022, 1.422, -6.022], [-8.029, 0.0, -6.022], [-10.037, -4.245, -6.022], [-4.015, -5.667, -6.022], [-6.022, -9.911, -6.022], [-4.015, 0.0, -6.022], [-6.022, -4.245, -6.022], [0.0, 0.0, -6.022], [-2.007, -4.245, -6.022], [-6.022, 2.833, -4.015], [-10.037, -2.833, -4.015], [-6.022, -8.5, -4.015], [-6.022, -2.833, -4.015], [-2.007, -2.833, -4.015], [-8.029, -7.089, -4.015], [-8.029, -1.422, -4.015], [-4.015, -7.089, -4.015], [-4.015, -1.422, -4.015], [-8.029, 4.245, -4.015], [-8.029, -5.667, -2.007], [-6.022, 1.422, -2.007], [-8.029, 0.0, -2.007], [-10.037, -4.245, -2.007], [-4.015, -5.667, -2.007], [-6.022, -9.911, -2.007], [-4.015, 0.0, -2.007], [-6.022, -4.245, -2.007], [0.0, 0.0, -2.007], [-2.007, -4.245, -2.007], [-6.022, 2.833, 0.0], [-10.037, -2.833, 0.0], [-6.022, -8.5, 0.0], [-6.022, -2.833, 0.0], [-2.007, -2.833, 0.0], [-8.029, -7.089, 0.0], [-8.029, -1.422, 0.0], [-4.015, -7.089, 0.0], [-4.015, -1.422, 0.0], [-8.029, 4.245, 0.0], [-8.029, -5.667, 2.007], [-6.022, 1.422, 2.007], [-8.029, 0.0, 2.007], [-10.037, -4.245, 2.007], [-4.015, -5.667, 2.007], [-6.022, -9.911, 2.007], [-4.015, 0.0, 2.007], [-6.022, -4.245, 2.007], [0.0, 0.0, 2.007], [-2.007, -4.245, 2.007], [-6.022, 2.833, 4.015], [-10.037, -2.833, 4.015], [-6.022, -8.5, 4.015], [-6.022, -2.833, 4.015], [-2.007, -2.833, 4.015], [-8.029, -7.089, 4.015], [-8.029, -1.422, 4.015], [-4.015, -7.089, 4.015], [-4.015, -1.422, 4.015], [-8.029, 4.245, 4.015], [-8.029, -5.667, 6.022], [-6.022, 1.422, 6.022], [-8.029, 0.0, 6.022], [-10.037, -4.245, 6.022], [-4.015, -5.667, 6.022], [-6.022, -9.911, 6.022], [-4.015, 0.0, 6.022], [-6.022, -4.245, 6.022], [0.0, 0.0, 6.022], [-2.007, -4.245, 6.022], [-4.012, -1.436, 8.009], [-8.038, -7.106, 8.02], [-8.032, 4.235, 8.029], [-4.014, -7.079, 8.036], [-8.039, -1.409, 8.06], [-6.038, -2.825, 8.014], [-6.015, -8.495, 8.023], [-10.04, -2.829, 8.025], [-6.029, 2.818, 8.04], [-2.006, -2.848, 8.054], [-3.986, -0.002, 9.997], [-8.05, -5.682, 10.02], [-8.034, 5.652, 10.037], [-4.026, -5.64, 10.039], [-8.045, 0.0, 10.102], [-6.057, -4.245, 10.003], [-1.991, 1.437, 10.037], [-10.046, -4.242, 10.033], [-6.013, 1.398, 10.051], [-2.007, -4.236, 10.102], [-3.997, -1.494, 11.935], [-6.078, -2.755, 11.942], [-8.051, -7.095, 12.047], [-8.028, 4.193, 12.038], [-4.011, -7.034, 12.066], [-10.036, -2.779, 12.006], [-6.01, -8.463, 12.039], [-6.02, 2.789, 12.074], [-8.06, -1.342, 12.182], [-2.001, -2.906, 12.188], [-3.999, -0.121, 13.92], [-6.055, -4.155, 13.899], [-8.025, -5.592, 13.99], [-2.021, 1.327, 13.951], [-8.039, 5.615, 14.032], [-10.082, -4.234, 13.981], [-4.04, -5.58, 14.069], [-6.03, 1.305, 14.066], [-2.014, -4.177, 14.381], [-8.107, -0.125, 14.445], [-10.063, -2.678, 15.861], [-8.021, 4.111, 16.003], [-4.007, -1.477, 15.995], [-6.046, -2.913, 16.003], [-4.804, -6.842, 16.068], [-7.704, -6.716, 16.119], [-5.15, 2.325, 16.086], [-6.384, -9.003, 16.144], [-8.078, -1.356, 16.714], [-1.958, -3.037, 16.772], [-3.965, -8.816, 17.476], [-6.024, 4.186, 17.556], [-3.932, 0.617, 17.555], [-6.062, -5.088, 17.532], [-8.973, 0.6, 18.258], [-6.158, -0.442, 18.372], [-3.853, -4.066, 18.342], [-11.087, -5.152, 18.751], [-2.938, -1.437, 18.688], [-7.181, -3.08, 18.614], [-8.19, 3.281, 18.705], [-9.842, -2.205, 18.628], [-8.028, -6.148, 18.854], [-5.907, -9.833, 18.87], [-5.04, -6.963, 18.949], [-4.922, 2.399, 19.117], [-2.818, -5.876, 19.999], [-9.076, -4.182, 20.18], [-6.907, -7.982, 20.507], [-1.054, -0.497, 20.305], [-7.078, 1.379, 20.154], [-5.071, -2.308, 20.046], [-8.966, 0.513, 21.702], [-7.003, -3.274, 21.579], [-4.684, -6.818, 21.594], [-11.12, -5.201, 21.691], [-5.062, 2.32, 21.859], [-3.131, -1.407, 21.672], [-8.166, -6.045, 21.749], [-2.081, 1.301, 21.934], [-8.012, 3.28, 21.764], [-6.035, -0.481, 21.665], [-4.032, -4.132, 21.617], [-9.865, -2.114, 21.53], [-5.595, -8.099, 23.61], [-6.072, 4.297, 23.276], [-4.08, 0.351, 23.348], [-2.068, -3.26, 23.158], [-7.976, -1.479, 23.25], [-6.037, -5.143, 23.135]]}, "structure_relaxed_in_r2scan": {"lattice_angstrom": [[-8.029, 5.667, 0.0], [-4.015, -11.333, 0.0], [-1.723, 0.598, 43.207]], "species": ["Ga", "Ga", "Ga", "Ga", "Ga", "Ga", "Ga", "Ga", "Ga", "Ga", "Ga", "Ga", "Au", "Au", "Ga", "Au", "Au", "Au", "Ga", "Au", "Au", "Ga", "Ga", "Ga", "Ga", "As", "As", "Ga", "Ga", "Ga", "As", "As", "Ga", "Ga", "As", "Al", "Al", "As", "Al", "As", "As", "Al", "As", "As", "Al", "As", "As", "As", "As", "As", "Ga", "Ga", "Ga", "Ga", "Ga", "Al", "Al", "Al", "Al", "Al", "As", "As", "As", "As", "As", "Ga", "As", "Ga", "As", "Ga", "As", "Ga", "As", "Ga", "As", "Al", "Al", "Al", "Al", "Al", "As", "As", "As", "As", "As", "Ga", "As", "Ga", "As", "Ga", "As", "Ga", "As", "Ga", "As", "Al", "Al", "Al", "Al", "Al", "As", "As", "As", "As", "As", "Ga", "As", "Ga", "As", "Ga", "As", "Ga", "As", "Ga", "As", "Al", "Al", "Al", "Al", "Al", "As", "As", "As", "As", "As", "Ga", "As", "Ga", "As", "Ga", "As", "Ga", "As", "Ga", "As", "As", "As", "As", "As", "As", "Al", "Al", "Al", "Al", "Al", "Ga", "Ga", "Ga", "Ga", "Ga", "As", "As", "As", "As", "As", "As", "Al", "As", "As", "As", "Al", "Al", "Al", "As", "Al", "Ga", "As", "Ga", "As", "Ga", "As", "Ga", "As", "As", "Ga", "Ga", "Ga", "Ga", "Ga", "Ga", "Ga", "Ga", "Ga", "Au", "Au", "Au", "Au", "Au", "Au", "Ga", "Ga", "Ga", "Ga", "Ga", "Ga", "Ga", "Ga", "Ga", "Ga", "Ga", "Ga", "Au", "Au", "Au", "Au", "Au", "Au", "Ga", "Ga", "Ga", "Ga", "Ga", "Ga", "Ga", "Ga", "Ga", "Ga", "Ga", "Ga", "Au", "Au", "Au", "Au", "Au", "Au"], "cartesian_positions_angstrom": [[-9.635, -3.824, -19.913], [-5.504, -4.249, -18.459], [-6.113, -7.274, -18.69], [-7.858, -0.426, -18.679], [-10.117, -1.73, -18.054], [-4.215, -1.332, -18.526], [-6.552, 2.848, -18.579], [-2.35, -4.886, -18.596], [-3.619, 1.609, -18.405], [-1.277, -2.114, -18.281], [-4.727, -10.572, -17.925], [-9.109, -5.816, -18.287], [-8.001, -3.382, -17.827], [-5.788, 0.617, -17.47], [-5.894, -6.007, -16.324], [-6.136, -8.86, -16.524], [-7.412, 4.614, -16.766], [-3.199, -3.211, -16.88], [-5.864, -3.339, -16.012], [-8.264, -6.851, -16.07], [-3.657, -7.108, -16.022], [-7.283, -1.19, -16.172], [-4.513, -1.18, -15.942], [-9.445, -2.613, -15.684], [-6.078, 2.696, -15.836], [-2.09, -4.108, -14.392], [-1.92, 1.42, -14.218], [-7.959, 5.569, -14.446], [-8.202, -0.009, -14.113], [-8.029, -5.695, -13.854], [-9.975, -4.242, -13.981], [-5.995, -4.344, -13.801], [-3.916, -5.67, -13.944], [-3.955, 0.07, -13.967], [-6.087, 1.351, -13.864], [-5.978, -8.564, -12.137], [-1.988, -2.846, -12.223], [-8.037, 4.308, -12.204], [-6.026, -2.717, -11.965], [-8.066, -1.366, -12.034], [-8.015, -7.192, -11.965], [-10.002, -2.849, -11.962], [-3.988, -7.134, -11.997], [-3.973, -1.399, -12.011], [-6.093, 2.865, -11.96], [-2.005, -4.2, -10.12], [-1.99, 1.422, -10.07], [-6.021, -4.232, -10.024], [-10.03, -4.299, -10.008], [-6.027, 1.411, -9.996], [-8.044, 5.634, -10.11], [-3.997, -5.641, -10.038], [-8.004, -5.686, -10.007], [-8.052, 0.029, -10.015], [-3.994, 0.01, -10.011], [-2.003, -2.838, -8.056], [-6.003, -8.507, -8.044], [-6.024, -2.822, -8.017], [-10.038, -2.842, -8.029], [-6.028, 2.841, -8.017], [-8.033, 4.252, -8.055], [-4.005, -7.077, -8.036], [-8.039, -1.419, -8.029], [-8.016, -7.104, -8.01], [-4.01, -1.421, -8.018], [-8.029, -5.667, -6.022], [-6.022, 1.422, -6.022], [-8.029, 0.0, -6.022], [-10.037, -4.245, -6.022], [-4.015, -5.667, -6.022], [-6.022, -9.911, -6.022], [-4.015, 0.0, -6.022], [-6.022, -4.245, -6.022], [0.0, 0.0, -6.022], [-2.007, -4.245, -6.022], [-6.022, 2.833, -4.015], [-10.037, -2.833, -4.015], [-6.022, -8.5, -4.015], [-6.022, -2.833, -4.015], [-2.007, -2.833, -4.015], [-8.029, -7.089, -4.015], [-8.029, -1.422, -4.015], [-4.015, -7.089, -4.015], [-4.015, -1.422, -4.015], [-8.029, 4.245, -4.015], [-8.029, -5.667, -2.007], [-6.022, 1.422, -2.007], [-8.029, 0.0, -2.007], [-10.037, -4.245, -2.007], [-4.015, -5.667, -2.007], [-6.022, -9.911, -2.007], [-4.015, 0.0, -2.007], [-6.022, -4.245, -2.007], [0.0, 0.0, -2.007], [-2.007, -4.245, -2.007], [-6.022, 2.833, 0.0], [-10.037, -2.833, 0.0], [-6.022, -8.5, 0.0], [-6.022, -2.833, 0.0], [-2.007, -2.833, 0.0], [-8.029, -7.089, 0.0], [-8.029, -1.422, 0.0], [-4.015, -7.089, 0.0], [-4.015, -1.422, 0.0], [-8.029, 4.245, 0.0], [-8.029, -5.667, 2.007], [-6.022, 1.422, 2.007], [-8.029, 0.0, 2.007], [-10.037, -4.245, 2.007], [-4.015, -5.667, 2.007], [-6.022, -9.911, 2.007], [-4.015, 0.0, 2.007], [-6.022, -4.245, 2.007], [0.0, 0.0, 2.007], [-2.007, -4.245, 2.007], [-6.022, 2.833, 4.015], [-10.037, -2.833, 4.015], [-6.022, -8.5, 4.015], [-6.022, -2.833, 4.015], [-2.007, -2.833, 4.015], [-8.029, -7.089, 4.015], [-8.029, -1.422, 4.015], [-4.015, -7.089, 4.015], [-4.015, -1.422, 4.015], [-8.029, 4.245, 4.015], [-8.029, -5.667, 6.022], [-6.022, 1.422, 6.022], [-8.029, 0.0, 6.022], [-10.037, -4.245, 6.022], [-4.015, -5.667, 6.022], [-6.022, -9.911, 6.022], [-4.015, 0.0, 6.022], [-6.022, -4.245, 6.022], [0.0, 0.0, 6.022], [-2.007, -4.245, 6.022], [-4.014, -1.429, 8.008], [-8.036, -7.099, 8.02], [-8.031, 4.241, 8.026], [-4.014, -7.075, 8.034], [-8.037, -1.405, 8.056], [-6.037, -2.825, 8.018], [-6.015, -8.494, 8.027], [-10.038, -2.829, 8.03], [-6.027, 2.821, 8.04], [-2.007, -2.843, 8.053], [-3.992, 0.004, 9.995], [-8.05, -5.682, 10.024], [-8.038, 5.657, 10.033], [-4.026, -5.642, 10.04], [-8.047, 0.007, 10.092], [-6.058, -4.25, 10.004], [-1.998, 1.435, 10.04], [-10.048, -4.248, 10.036], [-6.018, 1.4, 10.048], [-2.013, -4.237, 10.093], [-4.0, -1.492, 11.927], [-6.077, -2.761, 11.947], [-8.051, -7.096, 12.046], [-8.03, 4.192, 12.02], [-4.014, -7.036, 12.06], [-10.04, -2.783, 12.009], [-6.011, -8.464, 12.046], [-6.02, 2.79, 12.071], [-8.061, -1.34, 12.163], [-2.005, -2.902, 12.177], [-4.014, -0.129, 13.921], [-6.05, -4.162, 13.906], [-8.026, -5.601, 13.996], [-2.026, 1.316, 13.957], [-8.038, 5.616, 14.002], [-10.078, -4.23, 13.995], [-4.041, -5.608, 14.09], [-6.031, 1.31, 14.064], [-2.013, -4.192, 14.346], [-8.097, -0.123, 14.408], [-10.054, -2.651, 15.848], [-8.052, 4.116, 15.979], [-3.973, -1.479, 16.018], [-6.028, -2.883, 15.986], [-4.853, -6.867, 16.068], [-7.707, -6.742, 16.123], [-5.141, 2.375, 16.069], [-6.376, -9.004, 16.146], [-8.05, -1.351, 16.685], [-1.979, -3.02, 16.732], [-3.94, -8.852, 17.477], [-6.062, 4.257, 17.517], [-3.968, 0.622, 17.552], [-6.058, -5.069, 17.541], [-8.912, 0.643, 18.234], [-6.2, -0.423, 18.392], [-3.855, -4.022, 18.372], [-11.096, -5.153, 18.836], [-2.921, -1.433, 18.68], [-7.17, -3.052, 18.65], [-8.206, 3.284, 18.688], [-9.821, -2.189, 18.624], [-8.06, -6.1, 18.823], [-5.887, -9.865, 18.835], [-4.955, -6.943, 18.944], [-4.961, 2.443, 19.072], [-2.774, -5.832, 19.971], [-9.065, -4.142, 20.221], [-6.882, -7.974, 20.365], [-1.046, -0.495, 20.326], [-7.06, 1.418, 20.194], [-5.055, -2.273, 20.049], [-8.93, 0.473, 21.717], [-6.968, -3.26, 21.602], [-4.684, -6.93, 21.618], [-11.075, -5.211, 21.72], [-5.007, 2.308, 21.821], [-3.102, -1.419, 21.697], [-8.156, -6.094, 21.712], [-2.076, 1.376, 21.906], [-8.038, 3.273, 21.781], [-6.029, -0.474, 21.67], [-4.058, -4.166, 21.59], [-9.906, -2.093, 21.549], [-5.672, -8.045, 23.82], [-6.078, 4.24, 23.24], [-4.05, 0.365, 23.337], [-2.104, -3.334, 23.134], [-7.957, -1.498, 23.259], [-6.051, -5.196, 23.069]]}}], "run_times": ["structure search with the learned potential PET-MAD (225 atoms): 1,329 s on 16 vCPUs (AMD EPYC).", "r²SCAN relaxation in our DFT code (225 atoms): 210 s on 60 vCPUs (AMD EPYC).", "r²SCAN single point in our DFT code (225 atoms): 600 s on 60 vCPUs (AMD EPYC)."]}